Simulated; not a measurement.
{"formula": "SrZnSn", "space_group": "P6_3/mmc", "property": "Mössbauer parameters", "of": {"nucleus": "119Sn"}, "method": {"name": "r²SCAN", "program": "dft", "known_error": "In our tests its isomer shifts missed 27 measured ones by 0.12 mm/s on average, and its splittings were typically a quarter off, and too large for tin(II)."}, "notes": ["The parameters are for atoms at rest. Velocities are for the γ ray of 23.87 keV. The splitting has the sign of eQVzz, for the excited level's tabulated quadrupole moment Q of −132 mb (Stone, IAEA, INDC(NDS)-0833, 2021).", "The isomer shift is against CaSnO₃ or SnO₂, from the density at the nucleus by a straight line that is fitted to the measured shifts of 27 sites. How well it ranks similar crystals hasn't been tested.", "Spin–orbit coupling is left out, which can move the gradients at and beside Sn. In our tests it moved some heavy elements' by next to nothing, and Bi's in Bi₂Se₃ by over half."], "caution": "The crystal's structure or ground state is in some doubt; see the notes after the results.", "structure": {"cell": {"a": 4.609, "c": 9.204}, "sites": [["Sr", "2a", 0, 0, 0], ["Zn", "2c", "1/3", "2/3", 0.25], ["Sn", "2d", "1/3", "2/3", 0.75]], "relaxed_in": "r²SCAN", "starting_structure": "a calculated one from the Open Quantum Materials Database"}, "values": {"sites": {"Sn": {"isomer_shift_mm_per_s": 1.75, "quadrupole_splitting_mm_per_s": 0.38, "Vzz_1e21_V_per_m2": -4.53, "asymmetry": 0, "Vzz_axis": "along c"}}}, "ground_state": {"method": "r²SCAN", "program": "dft", "energy_above_hull_meV_per_atom": 0, "magnetic_order": "none"}, "notes_on_the_results": {"notes": ["By Löwdin's projections, Sn's valence shell holds 1.43 s and 3.72 p electrons, of which the p orbital along the axis of Vzz holds 1.31 electrons, and the two across it 1.21 each on average. These counts move charge from anions to cations, so they compare only between sites with like neighbours, and to about 0.03 electron. In our tests an imbalance of under 0.2 electron followed the gradient poorly. In a few test crystals an s electron was worth about +3.6 mm/s of shift, and a p electron −0.4.", "The remaining notes are on the crystal's structure and ground state.", "The crystal's relaxation began in space group P6_3mc with 6 atoms in the primitive cell, and ended within 0.03 Å of the higher symmetry of space group P6_3/mmc.", "Learned potentials relaxed some other structures of this formula and put them higher, and DFT didn't calculate them, so one may still be lower."]}, "run_times": {"this_property": ["r²SCAN single point with electric field gradients (6 atoms, 2,916 k-points): 12 s on 16 vCPUs (AMD EPYC).", "r²SCAN single point with electric field gradients (6 atoms, 1,372 k-points): 22 s on 4 vCPUs (AMD EPYC).", "r²SCAN single point (6 atoms, 726 k-points): 23 s on 4 vCPUs (AMD EPYC).", "Together these used 6.2 vCPU-minutes."]}}